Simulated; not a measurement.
{"formula": "TiTaSe4", "space_group": "P2/m", "property": "electric field gradients and quadrupole couplings", "method": {"name": "r²SCAN+rVV10", "program": "dft", "known_error": "In our tests on 74 crystals, 83 quadrupole couplings of various elements lay typically 10% from the measured ones, and within 25% four times in five, though small ones can be far off."}, "notes": ["The gradients are for atoms at rest. Vzz is the tensor's principal value of largest size. A coupling is the size of eQVzz/h, for the isotope's tabulated quadrupole moment Q (Stone, IAEA, INDC(NDS)-0833, 2021). A site's number counts its element's sites in the structure's order.", "Spin–orbit coupling is left out, which can move the gradients at and beside Ta. In our tests it moved some heavy elements' by next to nothing, and Bi's in Bi₂Se₃ by over half."], "caution": "Some of these results are doubtful; see the notes after them.", "values": {"sites": {"Ti": {"Vzz_1e21_V_per_m2": -3.12, "asymmetry": 0.2, "Vzz_axis": "at 53° to its shortest bond (to Se)", "isotope": "49Ti", "quadrupole_coupling_size_MHz": 18.6, "highest_NQR_line_MHz": 3.98}, "Ta": {"Vzz_1e21_V_per_m2": -15.3, "asymmetry": 0.24, "isotope": "181Ta", "quadrupole_coupling_size_MHz": 1169, "highest_NQR_line_MHz": 249}, "Se1": {"Vzz_1e21_V_per_m2": -3.28, "asymmetry": 0.07}, "Se2": {"Vzz_1e21_V_per_m2": -3.19, "asymmetry": 0.12}}}, "structure": {"cell": {"a": 6.097, "b": 3.512, "c": 6.664, "beta": 107.49}, "sites": [["Ti", "1a", 0, 0, 0], ["Ta", "1e", 0.5, 0.5, 0], ["Se", "2m", 0.248, 0, 0.7494], ["Se", "2n", 0.2458, 0.5, 0.2462]], "relaxed_in": "r²SCAN+rVV10", "starting_structure": "a calculated one from the Alexandria database"}, "ground_state": {"method": "r²SCAN+rVV10", "program": "dft", "energy_above_hull_meV_per_atom": 10, "magnetic_order": "none"}, "notes_on_the_results": {"notes": ["At Ta, Se1 and Se2, a coarser mesh of k-points may change the gradient by up to a quarter, or by 0.04 × 10²¹ V/m² where it is small.", "The remaining notes are on the crystal's structure and ground state.", "Another structure of this formula, one from the Materials Project in space group P2/m too but with its atoms arranged differently, lies 8 meV per atom below the crystal."]}, "run_times": {"this_property": ["r²SCAN+rVV10 single point with electric field gradients, 2 runs (6 atoms): 17 s (1,400 k-points) and 35 s (2,992 k-points) on 16 vCPUs (AMD EPYC)."]}}